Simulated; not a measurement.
{"formula": "LiBa3Ir2O9", "space_group": "P6_3/mmc", "property": "effective masses", "method": {"name": "r²SCAN without spin–orbit coupling or phonons, as the bare bands' conductivity masses, averaged over each edge's carriers at 300 K", "program": "The DFT code and BoltzTraP2 26.3.1"}, "notes": ["A carrier's mass is the harmonic mean over directions.", "The distance to the next band is the least at one k-point, among the states within 0.1 eV of the edge.", "The masses are averaged over magnetic domains.", "The moments are held in their order, which a real crystal may have lost at 300 K. Another order, even of nearly the same energy, can halve or double a heavy mass.", "The remaining notes are on the crystal's structure and ground state.", "With spin–orbit coupling a gap in r²SCAN is usually too narrow, so it needn't be nearer the real one than the gap without.", "The magnetic orders were compared without spin–orbit coupling, which is strong on Ir, and can change which is lowest.", "r²SCAN can choose the wrong magnetic order, or give one to a crystal that really has none."], "caution": "Some of these results are doubtful; see the notes after them.", "structure": {"cell": {"a": 5.795, "c": 14.269}, "sites": [["Li", "2a", 0, 0, 0], ["Ba", "2b", 0, 0, 0.25], ["Ba", "4f", "1/3", "2/3", 0.086], ["Ir", "4f", "1/3", "2/3", 0.6533], ["O", "6h", 0.5168, 0.0336, 0.25], ["O", "12k", 0.1735, 0.347, 0.5837]], "relaxed_in": "r²SCAN", "starting_structure": "a measured one from the Crystallography Open Database"}, "values": {"electron_mass_mₑ": 4.5, "electron_masses_by_direction_mₑ": {"in the ab plane": 3.4, "along c": 13}, "electron_density_of_states_mass_mₑ": 6.0, "effective_density_of_conduction_states_at_300_K_per_cm3": 3.7e+20, "distance_to_the_next_conduction_band_of_its_spin_eV": 0.0, "hole_mass_mₑ": 6.8, "hole_masses_by_direction_mₑ": {"in the ab plane": 4.9, "along c": 29}, "hole_density_of_states_mass_mₑ": 11, "effective_density_of_valence_states_at_300_K_per_cm3": 9.2e+20, "distance_to_the_next_valence_band_of_its_spin_eV": 0.0}, "ground_state": {"method": "r²SCAN", "program": "dft", "energy_above_hull_meV_per_atom": 0, "magnetic_order": "antiferromagnetic", "kind_of_order_is_decided_in_this_method": false}, "notes_on_the_results": {"notes": ["Spin–orbit coupling, which is left out, takes much of r²SCAN's gap, so the real masses may be far from these, and even several times lighter.", "Two bands of one spin meet at the valence top, to within 5 meV.", "The gap of these bands, 0.10 eV, is well under HSE06's, 0.31, but HSE06 can overstate the gaps of such compounds, so either may be the nearer.", "The real crystal may be a metal, without these band edges.", "The magnetic cell is twice as large as the crystal's primitive cell. That folds the bands, so the next band can be the same one, brought from another wavevector.", "The remaining notes are on the crystal's structure and ground state.", "The magnetic order is undecided, since the states that were compared may fill their orbitals differently.", "In its magnetic order, a distortion strains the crystal by up to 0.5% and shifts atoms by up to 0.07 Å, which is averaged out in the structure that is given.", "Without a U, the gap in r²SCAN of a compound with moments on an open d shell can be several times too narrow."], "on_the_method": {"known_error": "We have no test on magnets or on bands as narrow as its electrons' and holes', whose masses depend strongly on the functional, and whose real carriers often hop as small polarons."}}, "run_times": {"this_property": ["r²SCAN single point with band energies, 8 runs (60 atoms, 48 k-points, spin-polarised): from 31 s (bands at 1 k-point) to 4.5 min (bands at 184 k-points) on 16 vCPUs (AMD EPYC), summing to 26 min.", "BoltzTraP2, band interpolation and Boltzmann transport (60 atoms, 24 bands, 286 irreducible k-points): 5 s on 4 vCPUs (Intel Xeon).", "Together these used 6.9 vCPU-hours."]}}